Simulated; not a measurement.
{"material": "Fm-3m InTe(110) on Pnma MoGe₂(001)", "family": "joints between two conductors", "design": {"substrate": "MoGe2", "film": "InTe", "fit": 1}, "method": "One abrupt interface between two stoichiometric slabs in vacuum, at 0 K, with the film strained to the substrate. Each crystal was relaxed beforehand in r²SCAN+rVV10 in VASP. The learned potential PET-MAD ranked its faces and endings, and with D3 chose the arrangement, and but for a ferromagnet set the film's thinning and inner displacements and each slab's far face, which DFT holds as they are. r²SCAN+rVV10 in our DFT code (PAW, 480 eV, dipole correction) relaxed up to 6 Å on each side of the interface, and the same atoms of each slab alone, for up to three pairs of endings. The values are those of the pair with the highest work of separation less what its two cuts cost in the potential.", "check_against_measurements": {"summary": "The works were compared with published values for 30 pairs. The 6 pairs of solid elements, whose values rest on estimated surface energies, were 0.27 J/m² off (root mean square), but the 24 of a metal on a carbide, nitride or boride, mostly measured as liquid drops and then raised by 28% (the median by which the solid metals' calculated surface energies exceed their liquids' measured surface tensions), were 1.3 J/m² too high on average, and their differences hardly beat predicting none (1.15 against 1.26 J/m²). The work functions of 41 faces, nearly all of elements, were 0.31 eV off, and 0.11 eV too low on average. Works between other compounds, and the distance, are unchecked. About a fifth of the library was added after this comparison: most of its magnets, ordered alloys and semimetals, every crystal of over 24 atoms, and those with Pr, Nd or a noble gas.", "properties": {"work of separation": {"bar": "missed, with an error in a change of 1.18 J/m², against a bar of 0.45 and 1.44 for predicting no change", "least_change_taken_as_resolved": "1.45 J/m²"}, "contact potential": {"bar": "missed, with an error in a change of 0.41 eV, against a bar of 0.30 and 0.82 for predicting no change", "least_change_taken_as_resolved": "0.45 eV"}}}, "known_limit": "Where a line on other endings gives only their values, their warnings weren't printed. Such an ending may have a field, charge in its bands, next to no gap or rearranged atoms, as about half of those in a test of junctions did.", "warnings": ["Nothing tests whether the two crystals would react, or whether this interface could be grown. Other faces, endings or oxygen contents can give very different values."], "caution": "Some of these results are doubtful; see the notes after them.", "substrate": {"formula": "MoGe2", "space_group": "Pnma", "lattice_lengths_A": [6.334, 3.451, 8.56], "face": "(001)", "cells_in_the_ending": 1, "outer_planes_before_relaxing": "Ge, Mo at 0.3 Å, Mo at 1.7 Å, Ge at 2.0 Å", "bare_work_function_eV": 4.26}, "film": {"formula": "InTe", "space_group": "Fm-3m", "lattice_lengths_A": [6.197, 6.197, 6.197], "face": "(110)", "cells_in_the_ending": 1, "outer_planes_before_relaxing": "InTe, InTe at 2.2 Å", "bare_work_function_eV": 4.36}, "fit": "4 cells of InTe(110) on 5 of MoGe₂(001), with [001] along [100], in 109.3 Å² and 138 atoms; the film is strained by +2.2% and −1.6% in the plane and +0.4% along its normal", "values": {"work_of_separation_J_per_m2": 1.78, "shortest_distance_across_A": 2.73, "contact_potential_eV": 0.1}, "standard_errors": {}, "definitions": {"work_of_separation_J_per_m2": "The energy to part the interface into two relaxed slabs, with the film still strained.", "shortest_distance_across_A": "The shortest distance between an atom of the substrate and one of the film.", "contact_potential_eV": "The film's work function less the substrate's, on the bare faces that join."}, "search": ["the learned potential PET-MAD, with D3's dispersion, relaxed 32 placings of 2 pairs of endings, and has a work of separation of 1.80 J/m² for this one", "MoGe₂ ends, before relaxing and in one cell of its face, in Ge, Mo at 0.3 Å, Mo at 1.7 Å, Ge at 2.0 Å", "InTe ends, before relaxing and in one cell of its face, in InTe, InTe at 2.2 Å"], "other_endings": ["in the same DFT with MoGe₂ ending in Ge, Ge at 0.7 Å, Ge at 1.5 Å, Mo at 1.8 Å, which ranks 0.77 J/m² behind: contact potential −0.96 eV and work of separation 0.97 J/m²"], "bonding": "shortest distance across 2.73 Å (Te–Mo, the film's atom first); contacts within 1.17 times their covalent radii and 0.7 Å of both atoms' shortest: Te–Mo 4.6 per nm² at 2.73–2.83 Å, Te–Ge 3.7 per nm² at 2.78–3.00 Å, In–Ge 3.7 per nm² at 2.81–2.88 Å, In–Mo 14.6 per nm² at 2.85–3.45 Å", "structure": {"cell_A": [[0.0, 6.334, 0.0], [-17.256, 0.0, 0.0], [0.0, 0.0, 38.4]], "symbols": "Ge Ge Ge Mo Mo Ge Ge Ge Ge Mo Mo Ge Ge Ge Ge Mo Mo Ge Ge Ge Ge Mo Mo Ge Ge Ge Ge Mo Mo Ge Ge Ge Ge Mo Mo Ge Ge Ge Ge Mo Mo Ge Ge Ge Ge Mo Mo Ge Ge Ge Ge Mo Mo Ge Ge Ge Ge Mo Mo Ge Ge Ge Ge Mo Mo Ge Ge Ge Ge Mo Mo Ge Ge Ge Ge Mo Mo Ge Ge Ge Ge Mo Mo Ge Ge Ge Ge Mo Mo Ge In Te In Te In Te In Te In Te In Te In Te In Te In Te In Te In Te In Te In Te In Te In Te In Te In Te In Te In Te In Te In Te In Te In Te In Te", "substrate_atoms": 90, "positions_from_the_learned_potential_A": [[-12.93, 5.47, 6.78], [-11.21, 0.85, 7.53], [-12.94, 2.87, 8.57], [-11.22, 4.8, 8.79], [-11.21, 1.59, 10.08], [-12.94, 5.93, 10.41], [-11.22, 4.04, 11.23], [-12.94, 2.31, 11.92], [-11.22, 0.4, 12.7], [-12.94, 4.75, 13.04], [-12.95, 1.58, 14.39], [-11.22, 3.57, 14.71], [-12.95, 5.47, 15.53], [-11.23, 0.86, 16.22], [-12.94, 2.76, 17.02], [-11.21, 4.76, 17.34], [-11.16, 1.64, 18.68], [-12.92, 6.1, 18.84], [-9.48, 5.47, 6.78], [-7.76, 0.85, 7.53], [-9.49, 2.87, 8.57], [-7.76, 4.8, 8.79], [-7.76, 1.59, 10.08], [-9.49, 5.93, 10.41], [-7.76, 4.04, 11.23], [-9.49, 2.31, 11.92], [-7.77, 0.4, 12.7], [-9.49, 4.75, 13.04], [-9.5, 1.57, 14.38], [-7.77, 3.57, 14.71], [-9.5, 5.47, 15.5], [-7.75, 0.86, 16.17], [-9.49, 2.74, 16.95], [-7.78, 4.73, 17.32], [-7.71, 1.58, 18.57], [-9.44, 6.12, 18.7], [-6.03, 5.47, 6.78], [-4.31, 0.85, 7.53], [-6.04, 2.87, 8.57], [-4.31, 4.8, 8.79], [-4.31, 1.59, 10.08], [-6.04, 5.93, 10.41], [-4.31, 4.04, 11.23], [-6.04, 2.31, 11.92], [-4.31, 0.4, 12.7], [-6.04, 4.75, 13.04], [-6.04, 1.58, 14.36], [-4.31, 3.57, 14.71], [-6.04, 5.46, 15.5], [-4.32, 0.86, 16.17], [-6.04, 2.76, 17.04], [-4.3, 4.73, 17.31], [-4.36, 1.58, 18.57], [-6.04, 5.93, 18.7], [-2.58, 5.47, 6.78], [-0.85, 0.85, 7.53], [-2.59, 2.87, 8.57], [-0.86, 4.8, 8.79], [-0.86, 1.59, 10.08], [-2.59, 5.93, 10.41], [-0.86, 4.04, 11.23], [-2.59, 2.31, 11.92], [-0.86, 0.4, 12.7], [-2.59, 4.75, 13.04], [-2.58, 1.57, 14.38], [-0.86, 3.57, 14.71], [-2.58, 5.47, 15.5], [-0.85, 0.86, 16.22], [-2.59, 2.74, 16.95], [-0.87, 4.76, 17.33], [-0.92, 1.64, 18.68], [-2.63, 6.12, 18.69], [-16.39, 5.47, 6.78], [-14.66, 0.85, 7.53], [-16.39, 2.87, 8.57], [-14.67, 4.8, 8.79], [-14.67, 1.59, 10.08], [-16.39, 5.93, 10.41], [-14.67, 4.04, 11.23], [-16.39, 2.31, 11.92], [-14.67, 0.4, 12.7], [-16.39, 4.75, 13.04], [-16.39, 1.58, 14.39], [-14.67, 3.57, 14.72], [-16.39, 5.47, 15.53], [-14.67, 0.87, 16.24], [-16.39, 2.76, 17.02], [-14.67, 4.77, 17.35], [-14.67, 1.65, 18.7], [-16.42, 6.11, 18.83], [-16.83, 0.77, 31.57], [-16.82, 3.93, 31.62], [-14.66, 3.95, 29.63], [-14.67, 0.77, 29.35], [-16.83, 0.77, 27.23], [-16.83, 3.94, 27.3], [-14.67, 3.91, 25.1], [-14.67, 0.69, 25.15], [-16.74, 1.12, 23.09], [-16.8, 3.96, 22.99], [-12.88, 3.53, 19.94], [-14.67, 0.36, 21.2], [-3.88, 0.77, 31.57], [-3.88, 3.93, 31.62], [-1.72, 3.95, 29.63], [-1.73, 0.77, 29.35], [-3.88, 0.77, 27.23], [-3.89, 3.94, 27.3], [-1.78, 3.96, 25.04], [-1.7, 0.75, 25.11], [-3.8, 1.0, 22.91], [-3.84, 4.0, 22.84], [-16.46, 3.54, 19.93], [-1.48, 0.43, 21.17], [-8.2, 0.77, 31.57], [-8.19, 3.93, 31.62], [-6.03, 3.95, 29.63], [-6.04, 0.77, 29.35], [-8.2, 0.77, 27.23], [-8.2, 3.94, 27.3], [-6.04, 3.94, 24.99], [-6.04, 0.76, 25.01], [-8.29, 1.0, 22.92], [-8.25, 4.0, 22.83], [-2.81, 3.54, 19.83], [-6.04, 1.16, 20.82], [-12.51, 0.77, 31.57], [-12.5, 3.93, 31.62], [-10.35, 3.95, 29.63], [-10.36, 0.77, 29.35], [-12.51, 0.77, 27.23], [-12.51, 3.94, 27.3], [-10.3, 3.95, 25.04], [-10.38, 0.75, 25.11], [-12.6, 1.12, 23.09], [-12.55, 3.96, 22.98], [-9.28, 3.53, 19.84], [-10.6, 0.43, 21.17]], "relaxed_positions_A": [[-12.93, 5.47, 6.78], [-11.21, 0.85, 7.53], [-12.94, 2.87, 8.57], [-11.22, 4.8, 8.79], [-11.21, 1.59, 10.08], [-12.94, 5.93, 10.41], [-11.22, 4.04, 11.23], [-12.94, 2.31, 11.92], [-11.22, 0.4, 12.7], [-12.94, 4.75, 13.04], [-12.94, 1.58, 14.4], [-11.22, 3.57, 14.71], [-12.95, 5.46, 15.52], [-11.22, 0.86, 16.21], [-12.94, 2.74, 16.99], [-11.22, 4.74, 17.34], [-11.16, 1.65, 18.65], [-12.93, 6.1, 18.8], [-9.48, 5.47, 6.78], [-7.76, 0.85, 7.53], [-9.49, 2.87, 8.57], [-7.76, 4.8, 8.79], [-7.76, 1.59, 10.08], [-9.49, 5.93, 10.41], [-7.76, 4.04, 11.23], [-9.49, 2.31, 11.92], [-7.77, 0.4, 12.7], [-9.49, 4.75, 13.04], [-9.49, 1.58, 14.39], [-7.77, 3.56, 14.72], [-9.5, 5.46, 15.52], [-7.75, 0.85, 16.17], [-9.48, 2.73, 16.94], [-7.77, 4.73, 17.33], [-7.72, 1.58, 18.59], [-9.46, 6.08, 18.69], [-6.03, 5.47, 6.78], [-4.31, 0.85, 7.53], [-6.04, 2.87, 8.57], [-4.31, 4.8, 8.79], [-4.31, 1.59, 10.08], [-6.04, 5.93, 10.41], [-4.31, 4.04, 11.23], [-6.04, 2.31, 11.92], [-4.31, 0.4, 12.7], [-6.04, 4.75, 13.04], [-6.04, 1.58, 14.38], [-4.31, 3.56, 14.72], [-6.04, 5.44, 15.52], [-4.33, 0.85, 16.17], [-6.04, 2.74, 16.97], [-4.31, 4.73, 17.33], [-4.36, 1.58, 18.59], [-6.04, 5.99, 18.75], [-2.58, 5.47, 6.78], [-0.85, 0.85, 7.53], [-2.59, 2.87, 8.57], [-0.86, 4.8, 8.79], [-0.86, 1.59, 10.08], [-2.59, 5.93, 10.41], [-0.86, 4.04, 11.23], [-2.59, 2.31, 11.92], [-0.86, 0.4, 12.7], [-2.59, 4.75, 13.04], [-2.59, 1.58, 14.39], [-0.86, 3.57, 14.71], [-2.58, 5.46, 15.52], [-0.86, 0.86, 16.21], [-2.6, 2.73, 16.94], [-0.86, 4.74, 17.34], [-0.92, 1.65, 18.65], [-2.62, 6.08, 18.69], [-16.39, 5.47, 6.78], [-14.66, 0.85, 7.53], [-16.39, 2.87, 8.57], [-14.67, 4.8, 8.79], [-14.67, 1.59, 10.08], [-16.39, 5.93, 10.41], [-14.67, 4.04, 11.23], [-16.39, 2.31, 11.92], [-14.67, 0.4, 12.7], [-16.39, 4.75, 13.04], [-16.39, 1.58, 14.4], [-14.67, 3.57, 14.71], [-16.39, 5.46, 15.52], [-14.67, 0.87, 16.23], [-16.4, 2.74, 16.99], [-14.67, 4.76, 17.34], [-14.67, 1.67, 18.68], [-16.41, 6.1, 18.8], [-16.82, 0.77, 31.53], [-16.82, 3.93, 31.58], [-14.66, 3.95, 29.59], [-14.67, 0.77, 29.31], [-16.82, 0.77, 27.19], [-16.82, 3.94, 27.25], [-14.67, 3.93, 25.11], [-14.67, 0.68, 25.14], [-16.74, 1.06, 23.09], [-16.78, 3.93, 23.0], [-12.88, 3.55, 19.98], [-14.67, 0.35, 21.16], [-3.88, 0.77, 31.53], [-3.87, 3.93, 31.58], [-1.71, 3.95, 29.59], [-1.72, 0.77, 29.31], [-3.88, 0.77, 27.19], [-3.88, 3.94, 27.25], [-1.77, 3.98, 25.04], [-1.74, 0.77, 25.04], [-3.97, 0.93, 22.71], [-3.78, 4.04, 22.83], [-16.46, 3.55, 19.98], [-1.47, 0.42, 21.13], [-8.2, 0.77, 31.53], [-8.19, 3.93, 31.58], [-6.03, 3.95, 29.59], [-6.04, 0.77, 29.31], [-8.19, 0.77, 27.19], [-8.2, 3.94, 27.25], [-6.04, 3.96, 24.99], [-6.04, 0.8, 25.0], [-8.1, 0.93, 22.71], [-8.3, 4.03, 22.83], [-2.74, 3.49, 19.95], [-6.04, 2.28, 20.63], [-12.51, 0.77, 31.53], [-12.5, 3.93, 31.58], [-10.34, 3.95, 29.59], [-10.35, 0.77, 29.31], [-12.51, 0.77, 27.19], [-12.51, 3.94, 27.25], [-10.3, 3.98, 25.04], [-10.34, 0.77, 25.04], [-12.6, 1.06, 23.09], [-12.55, 3.93, 23.0], [-9.34, 3.49, 19.95], [-10.61, 0.42, 21.13]], "largest_force_eV_per_A": 0.051}, "notes_on_the_results": {"warnings": ["The interface has rearranged, moving an atom of In in InTe by 3.4 Å. The work includes that, and another search could end elsewhere."]}, "run_times": ["structure search with the learned potential PET-MAD and D3 (138 atoms): 310 s on 16 vCPUs (AMD EPYC).", "r²SCAN+rVV10 relaxation of a slab in our DFT code, 5 runs (48 to 138 atoms): 100 to 810 s each on 16 vCPUs (AMD EPYC, Intel Xeon).", "r²SCAN+rVV10 single point of a slab in our DFT code, 5 runs (48 to 138 atoms): 41 to 306 s each on 16 vCPUs (AMD EPYC, Intel Xeon)."]}